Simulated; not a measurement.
{"property": "how strain changes a hop's barrier", "host": "orthorhombic Si2N2O", "formula": "Si2N2O", "defect": "an interstitial Na", "symbol": "Na_i", "method": "Plane-wave PAW DFT, in a supercell of 160 sites with one k-point away from Γ, Gaussian smearing of 0.01 eV and no symmetry, at 0 K and without vibrations, dispersion or spin–orbit coupling. The starts are the lowest form and the highest saddle of the lowest path for long-range travel that a search with elastic bands had found in r²SCAN, without strain and with an older build. r²SCAN relaxed the atoms to 0.005 eV/Å without strain, and to 0.01 at each strain of the series. The saddle, to twice those forces, came from a minimum-mode search that tested its curvature and order once but not its ends, and was mostly followed by relaxations across that mode and our own Newton steps along it. HSE06 and PBEsol each moved the atoms again, without strain. Each method has its own lattice and elastic constants, and its cutoff's middle is 570 eV in r²SCAN, 510 eV in HSE06 and 510 eV in PBEsol. Each relaxed cell was searched for lower electronic states. A strained one starts from the unstrained structure and magnetic order, so another form may come lower under strain. Dipoles come from the stress less the perfect supercell's, averaged over the defect's own symmetry. Charged formation energies have Kumagai and Oba's correction, with r²SCAN's static permittivity and its slope in the strain. Their dipoles take the band edge's own slope, in place of the program's estimated offset. A barrier is a plain difference of energies.", "known_error": "This kind missed its check against measurements. The main methods missed five measured migration volumes, all small, by 93% of their mean size on average. Only one was in a host with a gap, germanium, where r²SCAN has the right sign but over twice the size. No saddle's anisotropy was checked. A migration volume can depend on the supercell's size, mostly in oxides and Ge. In r²SCAN a larger supercell changed 13 of 77 migration volumes by over 10% and 0.5 Å³, with a median of 19% among those. Ten of them were among the 32 in oxides, and two among the five in Ge.", "definitions": "Strain and stress are positive in tension. The conventional cell's a lies along x and its b in the plane of x and y, and tensors are listed as xx, yy, zz, yz, xz and xy. The elastic dipole is minus the formation energy's slope in the strain, with the atoms' chemical potentials fixed. The relaxation volume is that energy's slope in the pressure, where 1 Å³ is 6.24 meV/GPa. It's the crystal's change of volume at a fixed number of sites. An atom's listed neighbours are only its nearest, and may leave out bonds that are over about a tenth longer. A charged defect's values depend on where its electrons go, and have the Fermi level tied to the valence band's top unless they name the conduction band. Where a strain splits either edge, dipoles and slopes take its mean. The barrier is the saddle's energy over the lowest form's, which needn't lie beside it, and leaves out the defect's formation. The migration dipole is the saddle's less the mean over the lowest form's orientations, and a positive migration volume means that pressure raises the barrier. Under biaxial strain the crystal is a film on the named plane with a free face, and under uniaxial stress a bar along the named direction with free sides, both by linear elasticity.", "notes": ["This charge needn't be the stable one at a given Fermi level.", "Without strain, one such path runs only along one line, or any equivalent one, and the search found none as low that spreads further."], "host_crystal": {"space_group": "Cmc2_1", "a_b_c_Å": {"r²SCAN": [8.885, 5.501, 4.856], "HSE06": [8.887, 5.506, 4.857], "PBEsol": [8.92, 5.517, 4.864]}, "volume_per_atom_Å3": {"r²SCAN": 11.87, "HSE06": 11.88, "PBEsol": 11.97}, "bulk_modulus_GPa": {"r²SCAN": 134, "HSE06": 143, "PBEsol": 123}, "elastic_constants_in_r²SCAN_GPa": {"C11": 322, "C12": 78, "C13": 51, "C22": 245, "C23": 31, "C33": 338, "C44": 144, "C55": 64, "C66": 79}, "band_gap_eV": {"r²SCAN": 5.63, "HSE06": 6.59, "PBEsol": 4.95}, "gap_under_pressure_meV_per_GPa": {"r²SCAN": 66.4, "HSE06": 57.8, "PBEsol": 64.8}}, "lowest_form": {"charge": 1, "net_spin_μB": 0, "structure_in_r²SCAN": {"point_group_within_0.1_Å": "m", "in_words": "One Na lies between the sites, with 1 O at 2.26 Å, 1 O at 2.41 Å, 2 N at 2.46 Å, 1 O at 2.60 Å and 2 Si at 2.93 Å.", "nearest_atoms_Å": ["Na 0.00 0.00 0.00", "O 0.00 2.26 -0.10", "O 0.00 -0.92 2.23", "N 1.94 -1.39 -0.62", "N -1.94 -1.39 -0.62", "O 0.00 -0.89 -2.44", "Si -2.92 -0.16 0.13", "Si 2.92 -0.16 0.13"]}, "Bader_charges_and_volumes_in_r²SCAN": "Na +0.87 e and 7.9 Å³; the perfect host's N -2.41 e and 17.5 Å³; the perfect host's O -1.70 e and 17.9 Å³; the perfect host's Si +3.26 e and 3.0 Å³", "elastic_dipole_eV": {"r²SCAN": [-1.3, 1.6, -1.5, 0.3, 0.0, 0.0], "HSE06": [-1.1, 1.9, -1.4, 0.3, 0.0, 0.0], "PBEsol": [-1.6, 1.2, -1.7, 0.3, 0.0, 0.0]}, "relaxation_volume_Å3": {"r²SCAN": -0.2, "HSE06": 0.0, "PBEsol": -0.6}, "relaxation_volume_with_the_Fermi_level_at_the_conduction_band_Å3": {"r²SCAN": 10.5, "HSE06": 9.3, "PBEsol": 9.8}}, "saddle": {"charge": 1, "net_spin_μB": 0, "structure_in_r²SCAN": {"point_group_within_0.1_Å": "m", "in_words": "One Na lies between the sites, with 2 O at 2.10 to 2.16 Å, 2 N at 2.56 to 2.57 Å and 4 Si at 2.79 to 2.92 Å.", "nearest_atoms_Å": ["Na 0.00 0.00 0.00", "O 0.00 1.70 1.23", "O 0.00 -1.71 -1.32", "N 2.40 0.65 0.62", "N -2.41 0.65 0.63", "Si -1.60 -2.02 -1.07", "Si 1.61 -2.02 -1.07", "Si -1.61 1.97 1.43", "Si 1.61 1.96 1.43"]}, "Bader_charges_and_volumes_in_r²SCAN": "Na +0.87 e and 8.3 Å³", "elastic_dipole_eV": {"r²SCAN": [-0.8, 7.1, 1.7, 3.8, 0.0, 0.0], "HSE06": [-0.9, 7.1, 1.6, 3.6, 0.0, 0.0], "PBEsol": [-1.1, 6.5, 1.5, 3.5, 0.0, 0.0]}, "relaxation_volume_Å3": {"r²SCAN": 4.0, "HSE06": 3.6, "PBEsol": 3.8}, "relaxation_volume_with_the_Fermi_level_at_the_conduction_band_Å3": {"r²SCAN": 14.6, "HSE06": 12.9, "PBEsol": 14.1}}, "hop": {"largest_moves_between_its_ends": "Na by (0.0, 1.3, -2.4) Å", "barrier_eV": {"r²SCAN": 0.52, "HSE06": 0.5, "PBEsol": 0.5}, "migration_dipole_eV": {"r²SCAN": [0.4, 5.5, 3.2, 3.8, 0.0, 0.0], "HSE06": [0.2, 5.2, 3.1, 3.6, 0.0, 0.0], "PBEsol": [0.5, 5.3, 3.2, 3.5, 0.0, 0.0]}, "migration_volume_Å3": {"r²SCAN": 4.1, "HSE06": 3.6, "PBEsol": 4.4}, "slopes_of_the_barrier": {"meV_per_%_of_biaxial_strain": {"(0 0 1)": {"r²SCAN": -51, "HSE06": -45, "PBEsol": -50}}, "meV_per_%_of_strain_under_uniaxial_stress": {"[1 0 0]": {"r²SCAN": 16, "HSE06": 19, "PBEsol": 14}}}, "classical_rates_with_an_assumed_prefactor_of_1e13_per_s": {"at_400_°C": {"log10_of_hops_per_s": {"r²SCAN": 9.1, "HSE06": 9.2, "PBEsol": 9.3}, "factor_at_1_GPa_of_pressure": {"r²SCAN": 0.64, "HSE06": 0.68, "PBEsol": 0.63}, "range_of_the_methods_in_decades": 0.2}}}, "agreement_of_the_methods": "Each of the defect's volumes and slopes has 3 methods. Of the 6 that aren't close to zero, they agree on every sign, and their range is a median 12% of the largest size.", "series_in_r²SCAN": {"hydrostatic_pressure": {"volume_change_%": [-1.5, 0.0, 1.5], "pressure_GPa": [1.95, 0.0, -2.08], "lowest_form": {"mean_distance_from_Na_to_its_2_nearest_O_Å": [2.302, 2.334, 2.368]}, "saddle": {"mean_distance_from_Na_to_its_2_nearest_O_Å": [2.114, 2.131, 2.149]}, "barrier_eV": [0.573, 0.521, 0.471]}, "biaxial_strain_on_(0 0 1)": {"strain_%": [-2.0, -1.0, 0.0, 1.0, 2.0], "stress_GPa": [-6.44, -3.37, 0.0, 3.68, 7.53], "volume_change_per_unit_strain": 1.76, "lowest_form": {"mean_distance_from_Na_to_its_2_nearest_O_Å": [2.264, 2.298, 2.334, 2.365, 2.396]}, "saddle": {"mean_distance_from_Na_to_its_2_nearest_O_Å": [2.085, 2.109, 2.131, 2.151, 2.172]}, "barrier_eV": [0.63, 0.574, 0.521, 0.474, 0.432]}, "uniaxial_stress_along_[1 0 0]": {"strain_%": [-1.0, 0.0, 1.0], "stress_GPa": [-2.91, 0.0, 2.94], "volume_change_per_unit_strain": 0.57, "lowest_form": {"mean_distance_from_Na_to_its_2_nearest_O_Å": [2.328, 2.334, 2.338]}, "saddle": {"mean_distance_from_Na_to_its_2_nearest_O_Å": [2.131, 2.131, 2.131]}, "barrier_eV": [0.506, 0.521, 0.539]}}, "run_times": ["r²SCAN relaxation and search for lower states of the perfect supercell, in the DFT code (160 atoms): 101 s on 8 vCPUs (AMD EPYC).", "r²SCAN relaxation and search for lower states, in the DFT code (161 atoms): 118 s on 8 vCPUs (AMD EPYC).", "r²SCAN relaxations and searches for lower states under strain of the perfect supercell, in the DFT code, 3 runs (160 atoms): 156 to 574 s each on 8 vCPUs (AMD EPYC).", "r²SCAN relaxations and searches for lower states under strain, in the DFT code (161 atoms): 1,387 s on 8 vCPUs (Intel Xeon).", "r²SCAN saddle search and search for lower states, in the DFT code (161 atoms): 475 s on 8 vCPUs (Intel Xeon).", "r²SCAN saddle searches and searches for lower states under strain, in the DFT code (161 atoms): 1,619 s on 8 vCPUs (Intel Xeon).", "HSE06 relaxation and search for lower states of the perfect supercell, in the DFT code (160 atoms): 24 s on one H200.", "HSE06 relaxation and search for lower states, in the DFT code (161 atoms): 22 s on one H200.", "HSE06 saddle search and search for lower states, in the DFT code (161 atoms): 22 s on one H200.", "PBEsol relaxation and search for lower states of the perfect supercell, in the DFT code (160 atoms): 53 s on 8 vCPUs (AMD EPYC).", "PBEsol relaxation and search for lower states, in the DFT code (161 atoms): 81 s on 8 vCPUs (Intel Xeon).", "PBEsol saddle search and search for lower states, in the DFT code (161 atoms): 75 s on 8 vCPUs (AMD EPYC)."]}